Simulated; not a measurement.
{"series": "Ions by the loss of Cl from MCl3(OCH2CF3), in the gas", "what_changes": "the central atom, M", "about": "These values are gathered from the members' own records, and the series may have further members that aren't given here. A pair of members is compared in the methods that have both. The methods disagree on it if two put it in opposite orders, each by more than any stated margin, and it's otherwise too close to tell if one is within that margin. Signs are counted likewise. A percentage is null where the mean size is within the margin. Agreement between methods doesn't show that they're right.", "quantities": [{"quantity": "the threshold at 0 K of dissociative attachment, with the electron on what is lost, in eV", "methods_and_checks": ["A threshold is the least energy that an electron has to bring for the parts at rest, with no barrier or resonance calculated, and a negative one means that the step gives out energy. Single points in PySCF, in a triple-zeta basis with diffuse functions (quadruple zeta for CCSD(T)), on ωB97X-D3(BJ) structures, with a shared spin–orbit shift and, unless the value is vertical, zero-point energy. A member may never have been made. Each ion has the lowest form that any start reached. Other isomers weren't searched for, and may lie lower. Thresholds of attachment aren't checked against measurements."], "members": [{"member": "e⁻ + TiCl3(OCH2CF3) → TiCl2(OCH2CF3) + Cl⁻", "ωB97M-V": 0.15, "PBE0-D3(BJ)": 0.37, "r²SCAN-D4": 0.67, "B2GP-PLYP-D3(BJ)": 0.57}, {"member": "e⁻ + ZrCl3(OCH2CF3) → ZrCl2(OCH2CF3) + Cl⁻", "ωB97M-V": 1.36, "PBE0-D3(BJ)": 1.41, "r²SCAN-D4": 1.43, "B2GP-PLYP-D3(BJ)": 1.5}, {"member": "e⁻ + HfCl3(OCH2CF3) → HfCl2(OCH2CF3) + Cl⁻", "ωB97M-V": 1.7, "PBE0-D3(BJ)": 1.7, "r²SCAN-D4": 1.7, "B2GP-PLYP-D3(BJ)": 1.79}, {"member": "e⁻ + SiCl3(OCH2CF3) → SiCl2(OCH2CF3) + Cl⁻", "ωB97M-V": 1.27, "PBE0-D3(BJ)": 1.15, "r²SCAN-D4": 1.08, "B2GP-PLYP-D3(BJ)": 1.2}, {"member": "e⁻ + GeCl3(OCH2CF3) → GeCl2(OCH2CF3) + Cl⁻", "ωB97M-V": 0.21, "PBE0-D3(BJ)": 0.22, "r²SCAN-D4": 0.13, "B2GP-PLYP-D3(BJ)": 0.28}, {"member": "e⁻ + SnCl3(OCH2CF3) → SnCl2(OCH2CF3) + Cl⁻", "ωB97M-V": -0.04, "PBE0-D3(BJ)": -0.07, "r²SCAN-D4": -0.14, "B2GP-PLYP-D3(BJ)": -0.03}], "agreement": {"margin": 0.05, "all methods": {"on_each_member's_sign": {"agree": 5, "disagree": 0, "too_close_to_tell": 1}, "on_each_pair's_order": {"agree": 14, "disagree": 1}}, "PBE0-D3(BJ) against ωB97M-V": {"on_each_member's_sign": {"agree": 5, "disagree": 0, "too_close_to_tell": 1}, "on_each_pair's_order": {"agree": 14, "disagree": 1}, "mean_difference": 0.0217, "mean_absolute_difference_as_percent_of_the_mean_size": 9.1, "mean_absolute_difference_in_changes_between_members_as_percent_of_their_mean_size": 14.6}, "r²SCAN-D4 against ωB97M-V": {"on_each_member's_sign": {"agree": 5, "disagree": 0, "too_close_to_tell": 1}, "on_each_pair's_order": {"agree": 14, "disagree": 1}, "mean_difference": 0.0367, "mean_absolute_difference_as_percent_of_the_mean_size": 20.3, "mean_absolute_difference_in_changes_between_members_as_percent_of_their_mean_size": 30.9}, "B2GP-PLYP-D3(BJ) against ωB97M-V": {"on_each_member's_sign": {"agree": 5, "disagree": 0, "too_close_to_tell": 1}, "on_each_pair's_order": {"agree": 14, "disagree": 1}, "mean_difference": 0.11, "mean_absolute_difference_as_percent_of_the_mean_size": 16.9, "mean_absolute_difference_in_changes_between_members_as_percent_of_their_mean_size": 21.4}}}, {"quantity": "the threshold at 0 K of dissociative ionisation, in eV", "methods_and_checks": ["A threshold is the least energy that an electron has to bring for the parts at rest, with no barrier or resonance calculated, and a negative one means that the step gives out energy. Single points in PySCF, in a triple-zeta basis with diffuse functions (quadruple zeta for CCSD(T)), on ωB97X-D3(BJ) structures, with a shared spin–orbit shift and, unless the value is vertical, zero-point energy. A member may never have been made. Each ion has the lowest form that any start reached. Other isomers weren't searched for, and may lie lower. The check that follows covers only the members that are marked as within it. On 16 measured thresholds of dissociative ionisation (of halomethanes, three hydrides and three carbonyls), ωB97M-V is off by a mean of 0.25 eV (2.1%), which passes the limit of 3% that was set beforehand, as do its trends."], "members": [{"member": "e⁻ + ZrCl3(OCH2CF3) → ZrCl2(OCH2CF3)⁺ (rearranged) + Cl + 2 e⁻", "note": "ZrCl2(OCH2CF3)⁺ has 1 new Zr–F contact at a bonding distance (2.17 Å). So this value isn't comparable with an intact ion's.", "ωB97M-V": 11.79, "PBE0-D3(BJ)": 11.8, "r²SCAN-D4": 11.75, "B2GP-PLYP-D3(BJ)": 11.84}, {"member": "e⁻ + HfCl3(OCH2CF3) → HfCl2(OCH2CF3)⁺ (rearranged) + Cl + 2 e⁻", "note": "HfCl2(OCH2CF3)⁺ has 1 new Hf–F contact at a bonding distance (2.12 Å). So this value isn't comparable with an intact ion's.", "ωB97M-V": 11.93, "PBE0-D3(BJ)": 11.94, "r²SCAN-D4": 11.9, "B2GP-PLYP-D3(BJ)": 11.97}, {"member": "e⁻ + SiCl3(OCH2CF3) → SiCl2(OCH2CF3)⁺ (rearranged) + Cl + 2 e⁻", "note": "SiCl2(OCH2CF3)⁺ has 1 stretched or broken C–F bond (3.01 Å) and 1 new Si–F contact at a bonding distance (1.59 Å). So this value isn't comparable with an intact ion's.", "ωB97M-V": 11.4, "PBE0-D3(BJ)": 11.45, "r²SCAN-D4": 11.36, "B2GP-PLYP-D3(BJ)": 11.37}, {"member": "e⁻ + GeCl3(OCH2CF3) → GeCl2(OCH2CF3)⁺ (rearranged) + Cl + 2 e⁻", "note": "GeCl2(OCH2CF3)⁺ has 1 new Ge–F contact at a bonding distance (1.98 Å). So this value isn't comparable with an intact ion's.", "ωB97M-V": 11.75, "PBE0-D3(BJ)": 11.77, "r²SCAN-D4": 11.72, "B2GP-PLYP-D3(BJ)": 11.75}, {"member": "e⁻ + SnCl3(OCH2CF3) → SnCl2(OCH2CF3)⁺ (rearranged) + Cl + 2 e⁻", "note": "SnCl2(OCH2CF3)⁺ has 1 new Sn–F contact at a bonding distance (2.20 Å). So this value isn't comparable with an intact ion's.", "ωB97M-V": 11.71, "PBE0-D3(BJ)": 11.69, "r²SCAN-D4": 11.67, "B2GP-PLYP-D3(BJ)": 11.69}], "agreement": {"margin": 0.05, "all methods": {"on_each_member's_sign": {"agree": 5, "disagree": 0}, "on_each_pair's_order": {"agree": 8, "disagree": 0, "too_close_to_tell": 2}}, "PBE0-D3(BJ) against ωB97M-V": {"on_each_member's_sign": {"agree": 5, "disagree": 0}, "on_each_pair's_order": {"agree": 8, "disagree": 0, "too_close_to_tell": 2}, "mean_difference": 0.014, "mean_absolute_difference_as_percent_of_the_mean_size": 0.2, "mean_absolute_difference_in_changes_between_members_as_percent_of_their_mean_size": 13.2}, "r²SCAN-D4 against ωB97M-V": {"on_each_member's_sign": {"agree": 5, "disagree": 0}, "on_each_pair's_order": {"agree": 8, "disagree": 0, "too_close_to_tell": 2}, "mean_difference": -0.036, "mean_absolute_difference_as_percent_of_the_mean_size": 0.3, "mean_absolute_difference_in_changes_between_members_as_percent_of_their_mean_size": 2.6}, "B2GP-PLYP-D3(BJ) against ωB97M-V": {"on_each_member's_sign": {"agree": 5, "disagree": 0}, "on_each_pair's_order": {"agree": 8, "disagree": 0, "too_close_to_tell": 2}, "mean_difference": 0.008, "mean_absolute_difference_as_percent_of_the_mean_size": 0.2, "mean_absolute_difference_in_changes_between_members_as_percent_of_their_mean_size": 19.3}}}, {"quantity": "the threshold at 0 K of dissociative attachment, with the electron on what remains, in eV", "methods_and_checks": ["A threshold is the least energy that an electron has to bring for the parts at rest, with no barrier or resonance calculated, and a negative one means that the step gives out energy. Single points in PySCF, in a triple-zeta basis with diffuse functions (quadruple zeta for CCSD(T)), on ωB97X-D3(BJ) structures, with a shared spin–orbit shift and, unless the value is vertical, zero-point energy. A member may never have been made. Each ion has the lowest form that any start reached. Other isomers weren't searched for, and may lie lower. Thresholds of attachment aren't checked against measurements."], "members": [{"member": "e⁻ + ZrCl3(OCH2CF3) → ZrCl2(OCH2CF3)⁻ + Cl", "ωB97M-V": 3.73, "PBE0-D3(BJ)": 3.89, "r²SCAN-D4": 4.03, "B2GP-PLYP-D3(BJ)": 3.85}, {"member": "e⁻ + HfCl3(OCH2CF3) → HfCl2(OCH2CF3)⁻ + Cl", "ωB97M-V": 4.07, "PBE0-D3(BJ)": 4.14, "r²SCAN-D4": 4.28, "B2GP-PLYP-D3(BJ)": 4.1}, {"member": "e⁻ + SiCl3(OCH2CF3) → SiCl2(OCH2CF3)⁻ + Cl", "ωB97M-V": 1.77, "PBE0-D3(BJ)": 1.83, "r²SCAN-D4": 1.92, "B2GP-PLYP-D3(BJ)": 1.82}, {"member": "e⁻ + GeCl3(OCH2CF3) → GeCl2(OCH2CF3)⁻ + Cl", "ωB97M-V": -0.16, "PBE0-D3(BJ)": -0.07, "r²SCAN-D4": -0.06, "B2GP-PLYP-D3(BJ)": -0.09}, {"member": "e⁻ + SnCl3(OCH2CF3) → SnCl2(OCH2CF3)⁻ + Cl", "ωB97M-V": -0.64, "PBE0-D3(BJ)": -0.61, "r²SCAN-D4": -0.58, "B2GP-PLYP-D3(BJ)": -0.73}], "agreement": {"margin": 0.05, "all methods": {"on_each_member's_sign": {"agree": 5, "disagree": 0}, "on_each_pair's_order": {"agree": 10, "disagree": 0}}, "PBE0-D3(BJ) against ωB97M-V": {"on_each_member's_sign": {"agree": 5, "disagree": 0}, "on_each_pair's_order": {"agree": 10, "disagree": 0}, "mean_difference": 0.082, "mean_absolute_difference_as_percent_of_the_mean_size": 4.0, "mean_absolute_difference_in_changes_between_members_as_percent_of_their_mean_size": 2.2}, "r²SCAN-D4 against ωB97M-V": {"on_each_member's_sign": {"agree": 5, "disagree": 0}, "on_each_pair's_order": {"agree": 10, "disagree": 0}, "mean_difference": 0.164, "mean_absolute_difference_as_percent_of_the_mean_size": 7.9, "mean_absolute_difference_in_changes_between_members_as_percent_of_their_mean_size": 4.4}, "B2GP-PLYP-D3(BJ) against ωB97M-V": {"on_each_member's_sign": {"agree": 5, "disagree": 0}, "on_each_pair's_order": {"agree": 10, "disagree": 0}, "mean_difference": 0.036, "mean_absolute_difference_as_percent_of_the_mean_size": 3.5, "mean_absolute_difference_in_changes_between_members_as_percent_of_their_mean_size": 3.5}}}]}